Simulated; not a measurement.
{"material": "amorphous Ta₀.₆Ti₀.₄O₂.₃ on monolayer MoTe₂", "family": "amorphous insulators on monolayer channels", "design": {"channel": "MoTe2", "host": "Ta", "guest": "Ti", "share": 0.4, "nitrogen": 0}, "what": "one periodic stack of amorphous Ta₀.₆Ti₀.₄O₂.₃ and monolayer MoTe₂, with two interfaces", "formula": "Mo12Ta24Ti16H8O96Te24", "method": "A stack is periodic, with one perfect trigonal prismatic sheet of 12 formula units between the two faces of a film of the insulator. The film was melted and quenched alone by the learned potential PET-MAD, with every mass set to 25 u, and four hydrogens on each face, which extra anions balance (two H₂O in an oxide). Restraints kept it within 21 Å, the anions apart, and each hydrogen on an anion near its face. That potential, with D3's dispersion, laid the sheet on the film and set the stack's height. Then r²SCAN+rVV10 relaxed its atoms for up to about eight steps at Γ, and r²SCAN at one other k-point lined up the sheet and the film's middle by the potentials at their atoms. The insulator's edges are medians over 6 cells of the glass alone, which PET-MAD quenched and r²SCAN relaxed. They are from PBE0 with 1/ε∞ of exact exchange, in one snapshot of PET-MAD's zero-point and 300 K vibrations. The sheet is cut from the 2H crystal, as r²SCAN+rVV10 relaxes that. Its edges are the free sheet's in HSE06, each moved as spin–orbit coupling moves r²SCAN's. The code is our DFT code, but for the crystal, the spin–orbit shifts and the glass's ε∞, which are VASP's.", "check_against_measurements": {"summary": "This method failed its check, against 20 barriers for holes by photoemission on MoS₂ and WS₂ of one or more layers. A change of insulator was 1.31 eV off (root mean square), where 0.5 was allowed and predicting no change gives 1.28. The values were 1.0 eV off, and the worst, one each of TiO₂ and ZnO, 2.5 eV. Three changes of channel on silica were 0.95 eV off, against 0.57. Six conduction edges by internal photoemission were from 0.4 eV too low to 1.4 eV too high. These figures are from before hydrogen was tethered to the anions in the melt. The channel's gap, which the barrier for electrons subtracts, is unchecked, as are the density, the permittivity and the bonds.", "properties": {}}, "caveats": ["The barriers rest on the dipoles of the film's faces, which the potential and the assumed amount of hydrogen set, and the standard errors leave that out. The potential feels no long-range field, and nothing keeps a film unpolarised. So a stack's barriers are for the film's middle, between faces whose own can differ by 2 eV. An insulator that is grown on a sheet may meet it quite differently, and its screening of the sheet's gap isn't included.", "A stack has a gap if r²SCAN gives it over 0.3 eV at its one k-point. The others are averaged in, and the mean is unsound if they are the majority.", "By our own rule, a cell is partly crystallised if its cations' strongest Bragg peak is over half a perfect crystal's. Glassy ones have 0.15 to 0.4 of it, and some lie between.", "The hybrid's gaps of these glasses can miss those of real films by about 2 eV either way. Silica's is 9.9 eV against a measured 8.9 (Afanas'ev and Stesmans, 2000).", "The quick quench leaves defects in some films, such as molecules of water, or silicon with under four anions."], "this_stack": {"electron_barrier_ev": 0.155, "hole_barrier_ev": 3.775, "r2scan_gap_at_one_k_point_ev": 0.779}, "mean_of_all_stacks": {"electron_barrier_ev": 0.236, "hole_barrier_ev": 3.693, "percent_with_a_gap": 93.75}, "partly_crystallised": false, "strongest_bragg_peak_of_the_cations": 0.293, "closest_pair_across_without_hydrogen": {"atoms": "Te–O", "angstrom": 3.14}, "hydrogens_on_no_anion": 0, "oxygens_with_two_or_more_hydrogens": 2, "quench_ps": 15.0, "structure_from_learned_potential": {"lattice_angstrom": [[12.271, 0.0, 0.0], [-6.135, 10.627, 0.0], [0.0, 0.0, 26.73]], "sites_fractional": [["Mo", 0.1788, 0.672, 0.0631], ["Te", 0.8452, 0.3387, 0.9962], ["Te", 0.8453, 0.3389, 0.1308], ["Mo", 0.3454, 0.005, 0.0624], ["Te", 0.0115, 0.6722, 0.9964], ["Te", 0.0128, 0.6714, 0.1307], ["Mo", 0.178, 0.1716, 0.0624], ["Te", 0.8465, 0.8398, 0.9983], ["Te", 0.8454, 0.8373, 0.1317], ["Mo", 0.343, 0.5032, 0.0638], ["Te", 0.0098, 0.1707, 0.9961], ["Te", 0.0144, 0.1734, 0.1312], ["Mo", 0.5112, 0.838, 0.064], ["Te", 0.1776, 0.5042, 0.996], ["Te", 0.1781, 0.5054, 0.1308], ["Mo", 0.5125, 0.3379, 0.0624], ["Te", 0.1771, 0.0035, 0.9955], ["Te", 0.1807, 0.0076, 0.1298], ["Mo", 0.6787, 0.6711, 0.0642], ["Te", 0.3447, 0.3384, 0.9954], ["Te", 0.3461, 0.3369, 0.1292], ["Mo", 0.8467, 0.0057, 0.0651], ["Te", 0.5097, 0.669, 0.9978], ["Te", 0.5107, 0.6704, 0.131], ["Mo", 0.6786, 0.1725, 0.0637], ["Te", 0.3459, 0.8377, 0.9955], ["Te", 0.3443, 0.839, 0.1303], ["Mo", 0.8452, 0.5056, 0.0636], ["Te", 0.513, 0.171, 0.9952], ["Te", 0.5109, 0.1717, 0.1301], ["Mo", 0.0127, 0.8386, 0.0642], ["Te", 0.6792, 0.5055, 0.9962], ["Te", 0.6777, 0.5038, 0.1306], ["Mo", 0.0119, 0.3385, 0.0636], ["Te", 0.6805, 0.0056, 0.998], ["Te", 0.6779, 0.0052, 0.1311], ["O", 0.1321, 0.0335, 0.7643], ["O", 0.8404, 0.8389, 0.8013], ["O", 0.9506, 0.759, 0.5922], ["O", 0.7675, 0.2629, 0.537], ["O", 0.2557, 0.2636, 0.4788], ["Ta", 0.08, 0.2682, 0.5993], ["O", 0.6736, 0.872, 0.711], ["O", 0.8658, 0.5867, 0.3601], ["O", 0.1069, 0.1247, 0.5687], ["O", 0.115, 0.7119, 0.3176], ["Ti", 0.1112, 0.862, 0.4718], ["Ta", 0.5567, 0.8391, 0.8683], ["Ta", 0.4795, 0.8685, 0.3833], ["Ti", 0.3345, 0.8603, 0.6037], ["Ta", 0.641, 0.4925, 0.7747], ["O", 0.9732, 0.3083, 0.7291], ["O", 0.2236, 0.5066, 0.7571], ["Ta", 0.2282, 0.124, 0.5197], ["O", 0.1705, 0.038, 0.4523], ["O", 0.9315, 0.0104, 0.7349], ["O", 0.8707, 0.521, 0.5427], ["O", 0.6698, 0.8177, 0.9103], ["Ti", 0.5052, 0.4138, 0.5458], ["O", 0.3874, 0.7098, 0.8493], ["O", 0.7803, 0.3036, 0.6628], ["O", 0.9766, 0.7866, 0.4289], ["O", 0.3711, 0.1011, 0.5205], ["Ta", 0.9489, 0.4138, 0.6797], ["Ta", 0.1654, 0.6144, 0.3543], ["O", 0.1041, 0.3079, 0.3123], ["Ti", 0.2439, 0.1417, 0.3918], ["Ti", 0.553, 0.9279, 0.6967], ["O", 0.807, 0.0119, 0.4604], ["O", 0.4069, 0.1902, 0.4024], ["O", 0.0098, 0.1481, 0.6594], ["O", 0.9808, 0.1559, 0.8134], ["O", 0.117, 0.939, 0.5361], ["O", 0.1769, 0.6427, 0.4208], ["O", 0.2117, 0.0201, 0.3471], ["Ti", 0.6672, 0.7423, 0.776], ["Ta", 0.9109, 0.7314, 0.8423], ["O", 0.8421, 0.4448, 0.4466], ["Ti", 0.135, 0.8729, 0.3092], ["Ta", 0.7315, 0.129, 0.5822], ["O", 0.7262, 0.0585, 0.6537], ["O", 0.773, 0.5288, 0.8166], ["O", 0.4172, 0.4319, 0.7018], ["O", 0.5901, 0.1425, 0.6099], ["O", 0.6653, 0.9796, 0.5481], ["Ta", 0.2452, 0.4211, 0.4839], ["Ta", 0.8291, 0.9914, 0.6772], ["O", 0.4628, 0.8631, 0.6429], ["O", 0.1565, 0.9045, 0.2427], ["Ti", 0.4519, 0.1594, 0.5816], ["O", 0.1618, 0.3972, 0.4232], ["O", 0.2834, 0.189, 0.6752], ["O", 0.5529, 0.0794, 0.7125], ["O", 0.5805, 0.8069, 0.3543], ["Ta", 0.7371, 0.3865, 0.5065], ["O", 0.432, 0.8053, 0.4462], ["O", 0.3374, 0.7898, 0.3469], ["Ti", 0.8477, 0.4409, 0.3803], ["O", 0.9729, 0.7147, 0.7794], ["O", 0.285, 0.3543, 0.2436], ["O", 0.1242, 0.3457, 0.5332], ["O", 0.6196, 0.2475, 0.4608], ["Ta", 0.8635, 0.743, 0.3724], ["Ti", 0.386, 0.3492, 0.6436], ["O", 0.0184, 0.432, 0.8203], ["O", 0.3611, 0.259, 0.5704], ["Ti", 0.7466, 0.9068, 0.5126], ["O", 0.4714, 0.5704, 0.4106], ["Ta", 0.2896, 0.4065, 0.3107], ["O", 0.9626, 0.5163, 0.735], ["O", 0.2669, 0.5848, 0.4999], ["O", 0.1059, 0.7136, 0.5137], ["O", 0.6424, 0.4967, 0.4953], ["O", 0.1768, 0.7332, 0.6106], ["Ta", 0.5808, 0.6517, 0.3534], ["Ta", 0.9975, 0.0073, 0.8049], ["O", 0.0738, 0.9741, 0.6517], ["O", 0.0052, 0.4491, 0.3596], ["O", 0.2273, 0.3654, 0.8246], ["O", 0.6898, 0.3172, 0.363], ["O", 0.8821, 0.915, 0.5375], ["O", 0.6356, 0.3537, 0.7337], ["O", 0.6303, 0.8656, 0.8063], ["O", 0.0206, 0.9037, 0.857], ["O", 0.5196, 0.4813, 0.6038], ["O", 0.4977, 0.266, 0.6463], ["O", 0.4541, 0.6151, 0.7662], ["O", 0.2491, 0.8698, 0.4481], ["O", 0.9779, 0.8288, 0.3183], ["Ti", 0.9947, 0.929, 0.589], ["O", 0.8506, 0.8955, 0.3782], ["Ta", 0.2684, 0.7375, 0.4845], ["O", 0.9934, 0.6447, 0.8658], ["O", 0.727, 0.6894, 0.318], ["O", 0.8661, 0.6767, 0.2311], ["O", 0.7823, 0.6842, 0.8949], ["Ta", 0.0086, 0.6512, 0.5804], ["Ti", 0.5805, 0.5953, 0.4644], ["O", 0.5514, 0.9713, 0.8898], ["Ta", 0.3408, 0.4259, 0.7643], ["Ta", 0.6087, 0.2356, 0.6828], ["O", 0.247, 0.3547, 0.6232], ["O", 0.8762, 0.1749, 0.3755], ["Ti", 0.5597, 0.198, 0.4011], ["Ta", 0.3408, 0.6788, 0.7809], ["O", 0.3636, 0.8379, 0.5394], ["O", 0.297, 0.297, 0.3552], ["Ti", 0.8953, 0.0466, 0.4028], ["O", 0.6271, 0.6276, 0.8213], ["O", 0.4679, 0.5354, 0.3072], ["O", 0.19, 0.6912, 0.7907], ["O", 0.5417, 0.0409, 0.3833], ["O", 0.3417, 0.0089, 0.6123], ["Ta", 0.0197, 0.5898, 0.7995], ["Ti", 0.0415, 0.2952, 0.3731], ["Ta", 0.1245, 0.1061, 0.6991], ["O", 0.6968, 0.6486, 0.4085], ["O", 0.0523, 0.3904, 0.6335], ["O", 0.687, 0.6286, 0.7321], ["O", 0.9002, 0.1716, 0.5817], ["Ta", 0.0692, 0.3262, 0.7878], ["O", 0.4264, 0.8203, 0.7412], ["O", 0.8409, 0.8967, 0.6294], ["O", 0.4273, 0.4876, 0.5039], ["O", 0.1786, 0.2773, 0.7385], ["O", 0.6378, 0.7443, 0.4933], ["O", 0.0658, 0.154, 0.3968], ["O", 0.9596, 0.5445, 0.6364], ["O", 0.4644, 0.396, 0.7954], ["O", 0.5906, 0.3204, 0.5528], ["O", 0.1498, 0.1386, 0.8572], ["O", 0.2596, 0.5444, 0.3278], ["H", 0.891, 0.6265, 0.2503], ["H", 0.2061, 0.289, 0.2305], ["H", 0.818, 0.6949, 0.2551], ["H", 0.0789, 0.8513, 0.2247], ["H", 0.192, 0.2306, 0.8475], ["H", 0.2126, 0.1156, 0.8643], ["H", 0.7132, 0.7697, 0.9028], ["H", 0.7034, 0.6124, 0.8845]]}, "structure_after_r2scan": {"lattice_angstrom": [[12.271, 0.0, 0.0], [-6.135, 10.627, 0.0], [0.0, 0.0, 26.73]], "sites_fractional": [["Mo", 0.2227, 0.6844, 0.0624], ["Te", 0.8892, 0.3514, 0.9954], ["Te", 0.889, 0.3515, 0.1304], ["Mo", 0.3901, 0.0175, 0.0614], ["Te", 0.0557, 0.6846, 0.9954], ["Te", 0.0569, 0.6845, 0.1299], ["Mo", 0.2225, 0.1849, 0.0615], ["Te", 0.89, 0.8527, 0.996], ["Te", 0.8885, 0.8503, 0.1301], ["Mo", 0.3869, 0.5155, 0.0628], ["Te", 0.0541, 0.1845, 0.9951], ["Te", 0.0576, 0.1851, 0.1298], ["Mo", 0.5557, 0.8511, 0.0624], ["Te", 0.2212, 0.5168, 0.9951], ["Te", 0.2222, 0.5182, 0.1301], ["Mo", 0.5546, 0.3486, 0.0617], ["Te", 0.2217, 0.0169, 0.9947], ["Te", 0.2245, 0.0197, 0.1285], ["Mo", 0.7219, 0.6838, 0.0625], ["Te", 0.3889, 0.3509, 0.9943], ["Te", 0.3898, 0.3495, 0.129], ["Mo", 0.8895, 0.0181, 0.0633], ["Te", 0.5522, 0.6814, 0.9961], ["Te", 0.5547, 0.6833, 0.1297], ["Mo", 0.7223, 0.1853, 0.063], ["Te", 0.3893, 0.8496, 0.9944], ["Te", 0.3891, 0.8516, 0.1295], ["Mo", 0.8898, 0.5178, 0.0629], ["Te", 0.5569, 0.1836, 0.9941], ["Te", 0.5543, 0.1834, 0.1297], ["Mo", 0.0559, 0.851, 0.0628], ["Te", 0.7227, 0.5161, 0.9959], ["Te", 0.7202, 0.5153, 0.1293], ["Mo", 0.0555, 0.3514, 0.0629], ["Te", 0.7241, 0.0201, 0.9962], ["Te", 0.7216, 0.0176, 0.1301], ["O", 0.1151, 0.026, 0.7636], ["O", 0.8278, 0.8277, 0.7972], ["O", 0.9426, 0.758, 0.5927], ["O", 0.7558, 0.2598, 0.5357], ["O", 0.2521, 0.265, 0.4776], ["Ta", 0.072, 0.2672, 0.599], ["O", 0.6614, 0.8676, 0.7063], ["O", 0.8508, 0.585, 0.362], ["O", 0.0981, 0.1237, 0.5675], ["O", 0.0955, 0.7065, 0.3184], ["Ti", 0.0987, 0.8616, 0.4715], ["Ta", 0.5653, 0.8499, 0.8673], ["Ta", 0.4651, 0.8682, 0.3831], ["Ti", 0.3246, 0.8551, 0.6035], ["Ta", 0.6182, 0.4839, 0.776], ["O", 0.9593, 0.3016, 0.7282], ["O", 0.212, 0.5029, 0.7621], ["Ta", 0.2213, 0.1245, 0.5194], ["O", 0.1584, 0.0368, 0.4533], ["O", 0.9182, 0.0065, 0.7333], ["O", 0.8593, 0.5199, 0.542], ["O", 0.7001, 0.8528, 0.9034], ["Ti", 0.4969, 0.4127, 0.5495], ["O", 0.3923, 0.7147, 0.8502], ["O", 0.7696, 0.307, 0.6665], ["O", 0.9624, 0.7855, 0.4295], ["O", 0.3647, 0.1024, 0.5207], ["Ta", 0.9427, 0.4134, 0.6798], ["Ta", 0.1524, 0.6132, 0.3535], ["O", 0.0847, 0.3034, 0.3146], ["Ti", 0.2289, 0.1402, 0.391], ["Ti", 0.5393, 0.9202, 0.6975], ["O", 0.8011, 0.0158, 0.4632], ["O", 0.3936, 0.1923, 0.4016], ["O", 0.0005, 0.1471, 0.6583], ["O", 0.9609, 0.1456, 0.8122], ["O", 0.1137, 0.9389, 0.5368], ["O", 0.1659, 0.6381, 0.4208], ["O", 0.1953, 0.0134, 0.3494], ["Ti", 0.6528, 0.7353, 0.7739], ["Ta", 0.8904, 0.7158, 0.8415], ["O", 0.8303, 0.4394, 0.4469], ["Ti", 0.1185, 0.869, 0.3097], ["Ta", 0.7236, 0.127, 0.5818], ["O", 0.7234, 0.0647, 0.653], ["O", 0.7496, 0.5216, 0.8176], ["O", 0.4079, 0.4192, 0.7059], ["O", 0.583, 0.1409, 0.61], ["O", 0.6565, 0.9761, 0.5492], ["Ta", 0.2426, 0.4231, 0.4835], ["Ta", 0.8192, 0.9902, 0.6751], ["O", 0.4551, 0.8602, 0.6416], ["O", 0.1449, 0.9033, 0.2445], ["Ti", 0.4444, 0.1559, 0.5826], ["O", 0.1549, 0.3974, 0.4234], ["O", 0.2742, 0.1791, 0.6786], ["O", 0.5435, 0.0735, 0.7129], ["O", 0.5628, 0.7999, 0.3566], ["Ta", 0.7248, 0.384, 0.5068], ["O", 0.4191, 0.8059, 0.446], ["O", 0.321, 0.7872, 0.3477], ["Ti", 0.8343, 0.4387, 0.3805], ["O", 0.9539, 0.6951, 0.7786], ["O", 0.2675, 0.3592, 0.2396], ["O", 0.1233, 0.3482, 0.5333], ["O", 0.6027, 0.2478, 0.4611], ["Ta", 0.8479, 0.7414, 0.3731], ["Ti", 0.375, 0.34, 0.6469], ["O", 0.9987, 0.4211, 0.8197], ["O", 0.3517, 0.2564, 0.5719], ["Ti", 0.7426, 0.9069, 0.5141], ["O", 0.455, 0.5648, 0.4158], ["Ta", 0.268, 0.3988, 0.3068], ["O", 0.9795, 0.5249, 0.7327], ["O", 0.2617, 0.5861, 0.4996], ["O", 0.0943, 0.71, 0.5132], ["O", 0.633, 0.4952, 0.4976], ["O", 0.1668, 0.7274, 0.6098], ["Ta", 0.562, 0.6445, 0.3567], ["Ta", 0.9799, 0.9964, 0.8047], ["O", 0.0618, 0.9732, 0.6512], ["O", 0.991, 0.4463, 0.3609], ["O", 0.2065, 0.3492, 0.8245], ["O", 0.6761, 0.3159, 0.3633], ["O", 0.8801, 0.9093, 0.5335], ["O", 0.614, 0.3425, 0.7364], ["O", 0.6191, 0.8613, 0.8014], ["O", 0.0031, 0.8893, 0.854], ["O", 0.5103, 0.4754, 0.6084], ["O", 0.4867, 0.259, 0.6466], ["O", 0.4406, 0.6082, 0.7648], ["O", 0.235, 0.8671, 0.4476], ["O", 0.9616, 0.8282, 0.3199], ["Ti", 0.9884, 0.9285, 0.5879], ["O", 0.8332, 0.893, 0.3801], ["Ta", 0.2556, 0.7344, 0.484], ["O", 0.9767, 0.6334, 0.8654], ["O", 0.708, 0.6827, 0.3209], ["O", 0.8861, 0.6783, 0.2323], ["O", 0.7691, 0.6792, 0.8948], ["Ta", 0.9979, 0.6485, 0.58], ["Ti", 0.5712, 0.5949, 0.4675], ["O", 0.5657, 0.988, 0.8813], ["Ta", 0.324, 0.4199, 0.7665], ["Ta", 0.5976, 0.2309, 0.685], ["O", 0.2362, 0.3459, 0.6263], ["O", 0.8638, 0.1732, 0.3786], ["Ti", 0.5449, 0.1973, 0.4009], ["Ta", 0.3358, 0.6786, 0.7841], ["O", 0.3522, 0.8377, 0.5386], ["O", 0.2754, 0.2843, 0.349], ["Ti", 0.8856, 0.0461, 0.4047], ["O", 0.6117, 0.6259, 0.8208], ["O", 0.4467, 0.5255, 0.3125], ["O", 0.1872, 0.693, 0.7977], ["O", 0.5288, 0.0412, 0.3833], ["O", 0.3326, 0.0043, 0.612], ["Ta", 0.0172, 0.5875, 0.8009], ["Ti", 0.0276, 0.2968, 0.3755], ["Ta", 0.1126, 0.1043, 0.6999], ["O", 0.6821, 0.6452, 0.4111], ["O", 0.0444, 0.3894, 0.6324], ["O", 0.668, 0.6166, 0.7315], ["O", 0.8936, 0.1731, 0.5794], ["Ta", 0.0506, 0.3158, 0.7883], ["O", 0.412, 0.8145, 0.7404], ["O", 0.8313, 0.9019, 0.6241], ["O", 0.4201, 0.4875, 0.5088], ["O", 0.1627, 0.2727, 0.7373], ["O", 0.6287, 0.7456, 0.4955], ["O", 0.0554, 0.1525, 0.399], ["O", 0.9466, 0.5394, 0.635], ["O", 0.445, 0.3927, 0.8004], ["O", 0.5818, 0.3186, 0.5547], ["O", 0.1251, 0.1225, 0.8582], ["O", 0.2397, 0.5403, 0.3236], ["H", 0.8939, 0.615, 0.2508], ["H", 0.2074, 0.2902, 0.2192], ["H", 0.8277, 0.692, 0.252], ["H", 0.0748, 0.8454, 0.2235], ["H", 0.1703, 0.2149, 0.8501], ["H", 0.1816, 0.096, 0.8712], ["H", 0.726, 0.7885, 0.9015], ["H", 0.6859, 0.6055, 0.8939]]}, "definitions": "The barrier for holes is the channel's valence edge less the insulator's, and that for electrons is the insulator's conduction edge less the channel's. By our own rule, the glass's valence edge passes over one filled level for every 20 anions, which in oxides usually puts it 0.2 to 0.7 eV under the highest, and with nitrogen can put it further. Its conduction edge passes over up to as many empty levels that are spread over fewer than ten atoms.", "run_times": ["r²SCAN and HSE06 on the channel in our DFT code, 2 runs (3 to 12 atoms): 17 to 235 s each on 16 vCPUs (AMD EPYC, Intel Xeon).", "melt, quench and vibrations of the glass with PET-MAD, 6 runs (99 atoms): 1,526 to 2,087 s each on 4 vCPUs (AMD EPYC).", "r²SCAN relaxation of the glass in our DFT code, 6 runs (99 atoms): 142 to 1,364 s each on 16 vCPUs (AMD EPYC, Intel Xeon).", "levels of the glass in our DFT code, once with HSE06 and twice with dielectric-dependent PBE0, 6 runs (99 atoms): 264 to 452 s each on 16 vCPUs (AMD EPYC, Intel Xeon).", "melt and quench of the film with PET-MAD, 16 runs (144 atoms): 1,067 to 2,737 s each on 4 vCPUs (AMD EPYC, Intel Xeon).", "relaxation of the sheet on the film with PET-MAD and D3, 16 runs (180 atoms): 475 to 878 s each on 4 vCPUs (AMD EPYC).", "r²SCAN+rVV10 relaxation of the stack in our DFT code, 16 runs (180 atoms): 129 to 225 s each on 16 vCPUs (AMD EPYC, Intel Xeon)."]}